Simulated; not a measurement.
{"formula": "WO3", "space_group": "P-42_1m", "property": "point defect", "of": {"defect": "F on O's site", "site": ["O", "4e", 0.2437, 0.7437, 0.5093]}, "method": {"name": "HSE06 supercell at one k-point, with the atoms held where r²SCAN left them after a search in PBEsol, and corrected for its size", "program": "VASP 6.6.1, with our DFT code for the band gap and the permittivities, and pydefect 0.10.1 for the correction", "known_error": "Twenty donors' levels were 0.13 eV from measured ones on average, but the eight deeper than 0.1 eV were 0.3 off and the worst 1.2."}, "notes": ["Charges from +1 to −1 were calculated, in a supercell of 64 atoms whose images lie 10.7 Å apart. There, at one mean-value k-point, away from Γ, VASP relaxed nine defect structures with PBEsol, and then, with r²SCAN, the best at each charge that the defect held. A relaxation stops, often at its first step in the second functional, once it is predicted to gain under 4 meV more in the first or 8 meV in the second, and that gain is counted. One that runs out of steps may have up to 50 meV left. The size correction (after Kumagai and Oba) uses a static permittivity of 11 to 32 by axis. Of two sites it is on the one that is lowest at a charge of +1, by 0.09 eV in PBEsol. Its other charges were started only there, and on another site its levels may differ.", "Only the nearest neighbours are listed, so longer bonds may be left out.", "A shallow level's depth isn't the hybrid's own, since the model takes its mass and permittivity from the study in r²SCAN. In such a compound of W, HSE06's gap may be too wide as well as too narrow, and the levels' depths err with it.", "The remaining notes are on the crystal's structure and ground state.", "The gap in r²SCAN is typically 20 to 30% too narrow, by our tests."], "caution": "Some of these results are doubtful; see the notes after them.", "structure": {"cell": {"a": 7.563, "c": 3.901}, "sites": [["W", "4e", 0.2309, 0.7309, 0.0599], ["O", "4e", 0.2437, 0.7437, 0.5093], ["O", "8f", 0.0057, 0.2509, 0.005]], "relaxed_in": "r²SCAN", "starting_structure": "a calculated one from the Materials Project"}, "values": {"host_band_gap_eV": 2.48, "stable_charges": [1, 0], "further_charges_may_be_stable": true, "transition_levels": [{"charges": "+1/0", "above_valence_band_eV": 2.47, "below_conduction_band_eV": 0.01, "kind": "shallow donor"}]}, "ground_state": {"method": "r²SCAN", "program": "our DFT code", "energy_above_hull_meV_per_atom": 0, "magnetic_order": "none"}, "notes_on_the_results": {"notes": ["The perfect crystal gains by a distortion that a defect or a carrier set off in another calculation, so it is probably unstable at 0 K, and these numbers are for the undistorted form.", "VASP then ran HSE06 on two of the defect's structures and on the perfect cell, with the atoms held. Those are the states that were stable in r²SCAN or might become so, and the hybrid hasn't tested any other charge. The valence-band top is the perfect cell's highest level, moved by r²SCAN's step from its k-point to the true top, and the gap of 2.5 eV is HSE06's by our DFT code. These values leave out spin–orbit coupling, which narrows the ground state's gap by 0.07 eV.", "As the Fermi level rises through the gap, the defect's charge goes from +1 to 0. (+1/0) is shallow: no deeper state of its electron was found, and a hydrogen-like model with a calculated band mass of 0.38 free-electron masses binds it by roughly 0.011 eV. No negative state was found to be stable in the gap.", "Counting from the valence-band top, the study from r²SCAN's energies, in the same gap, has (+1/0) shallow, about 0.011 eV from the conduction-band bottom by a hydrogen-like model.", "At a charge of +1, it has 2 W at 2.05 to 2.18 Å, where O had 2 W at 1.76 to 2.15 Å.", "In HSE06 some of the charge is in a band at a charge of 0, so that state is left out.", "At a charge of −1 the extra electrons spread widely from each of the search's usual starting structures that settled in PBEsol, whose conduction band lies too low. So four distorted starting structures were relaxed again at a k-point where that band lies 0.44 eV higher. None gave a settled structure with those electrons localised in the gap. A DX centre isn't ruled out.", "These further numbers aren't settled. A state at a charge of 0 isn't counted, since some of the charge is in a band. If it is counted, then by HSE06's own states, at +1 and 0, (+1/0) lies 0.33 eV inside the conduction band. The energy of so spread an electron depends on the cell. At its one k-point, the perfect crystal's lowest empty level lies 0.40 eV above the conduction-band bottom, and the electron gains up to 0.15 eV by exchange with itself.", "Another form of this crystal is 4 meV per atom lower, so this one may be unstable to a distortion that this supercell can't hold."]}, "run_times": {"this_property": ["Our DFT code, r²SCAN single point (16 atoms, 54 k-points): 10 s on 4 vCPUs (AMD EPYC).", "Our DFT code, HSE06 single point with band energies (16 atoms, 54 k-points, bands at 1 k-point): 31 s on 16 vCPUs (AMD EPYC).", "Our DFT code, r²SCAN single point with band energies (16 atoms, 108 k-points, bands at 4 k-points): 14 s on 4 vCPUs (AMD EPYC).", "Our DFT code, r²SCAN DFPT Γ-point phonons, permittivity and Born charges with their ground state (16 atoms, 72 k-points, further k-points of its own for the field's response): 56 s on 16 vCPUs (AMD EPYC).", "pydefect, finite-size charge corrections, 10 runs: 2 to 3 s each on 4 vCPUs (AMD EPYC), summing to 24 s.", "Its runs, timed or not, include those on the perfect crystal, and the semilocal search for the defect's structures."]}}